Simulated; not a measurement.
{"formula": "BiInSn2S5", "space_group": "Cmc2_1", "property": "effective masses", "method": {"name": "r²SCAN+rVV10 without spin–orbit coupling or phonons, as the bare bands' conductivity masses, averaged over each edge's carriers at 300 K", "program": "The DFT code and BoltzTraP2 26.3.1", "known_error": "Without spin–orbit coupling, masses in compounds of Tl, Pb, Bi, Po or At can be far off, and in our tests on two lead chalcogenides were about four times the measured ones or more."}, "notes": ["The layers lie in the ac plane.", "A carrier's mass is the harmonic mean over directions.", "The distance to the next band is the least at one k-point, among the states within 0.1 eV of the edge.", "Spin–orbit coupling on its heavy atoms can change the masses markedly.", "Coordinates of k are in the reciprocal axes of the conventional cell.", "The remaining notes are on the crystal's structure and ground state.", "Without spin–orbit coupling, the gap in r²SCAN+rVV10 of a compound of Pb, Bi or Po can be far wider than the real one, as it is in PbTe and Bi₂Te₃.", "With spin–orbit coupling a gap in r²SCAN+rVV10 is usually too narrow, so it needn't be nearer the real one than the gap without."], "structure": {"cell": {"a": 3.944, "b": 17.639, "c": 12.888}, "sites": [["Bi", "4a", 0, 0.2023, 0], ["In", "4a", 0, 0.4598, 0.4087], ["Sn", "4a", 0, 0.1331, 0.292], ["Sn", "4a", 0, 0.1327, 0.646], ["S", "4a", 0, 0.0361, 0.0248], ["S", "4a", 0, 0.2875, 0.6574], ["S", "4a", 0, 0.3219, 0.3503], ["S", "4a", 0, 0.3567, 0.0042], ["S", "4a", 0, 0.4682, 0.749]], "relaxed_in": "r²SCAN+rVV10", "starting_structure": "a calculated one from the Alexandria database"}, "values": {"electron_mass_mₑ": 0.43, "electron_masses_by_direction_mₑ": {"along a": 0.24, "along c": 0.6, "along b": 0.88}, "electron_mass_within_layers_mₑ": 0.34, "electron_density_of_states_mass_mₑ": 1.1, "effective_density_of_conduction_states_at_300_K_per_cm3": 2.9e+19, "conduction_bottom_at": "near k = (0, 0, 0.17)", "distance_to_the_next_conduction_band_eV": 0.13, "hole_mass_mₑ": 0.98, "hole_masses_by_direction_mₑ": {"along c": 0.7, "along a": 0.8, "along b": 2.5}, "hole_mass_within_layers_mₑ": 0.75, "hole_density_of_states_mass_mₑ": 3.1, "effective_density_of_valence_states_at_300_K_per_cm3": 1.4e+20, "valence_top_at": "near k = (0, 0.72, 0.29)", "distance_to_the_next_valence_band_eV": 0.0}, "ground_state": {"method": "r²SCAN+rVV10", "program": "dft", "energy_above_hull_meV_per_atom": 62, "magnetic_order": "none"}, "run_times": {"this_property": ["r²SCAN+rVV10 single point with band energies, 6 runs (18 atoms, 24 k-points): from 38 s (bands at 34 k-points) to 91 s (bands at 320 k-points) on 16 vCPUs, summing to 5.6 min.", "r²SCAN+rVV10 single point with band energies (18 atoms, 24 k-points, bands at 2 k-points): 20 s on 4 vCPUs (AMD EPYC).", "BoltzTraP2, band interpolation and Boltzmann transport (18 atoms, 5 bands, 701 irreducible k-points): 16 s on 4 vCPUs (AMD EPYC).", "Together these used 91 vCPU-minutes."]}}